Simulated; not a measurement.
{"formula": "Mg5MnSb4", "space_group": "P3m1", "property": "effective masses", "method": {"name": "r²SCAN+rVV10 without spin–orbit coupling or phonons, as the bare bands' conductivity masses, averaged over each edge's carriers at 300 K", "program": "The DFT code and BoltzTraP2 26.3.1", "known_error": "We have no test on magnets, whose masses depend strongly on the functional."}, "notes": ["A carrier's mass is the harmonic mean over directions.", "The distance to the next band is the least at one k-point, among the states within 0.1 eV of the edge.", "The masses are averaged over magnetic domains.", "Spin–orbit coupling on its heavy atoms can change the masses markedly.", "The moments are held in their order, which a real crystal may have lost at 300 K. Another order, even of nearly the same energy, can halve or double a heavy mass.", "The remaining notes are on the crystal's structure and ground state.", "A non-collinear magnetic order, of which none was calculated, may be lower.", "Without a U, the gap in r²SCAN+rVV10 of a compound with moments on an open d shell can be several times too narrow.", "With spin–orbit coupling a gap in r²SCAN+rVV10 is usually too narrow, so it needn't be nearer the real one than the gap without.", "r²SCAN+rVV10 can choose the wrong magnetic order, or give one to a crystal that really has none."], "caution": "The crystal's structure or ground state is in some doubt; see the notes after the results.", "structure": {"cell": {"a": 4.518, "c": 14.376}, "sites": [["Mg", "1a", 0, 0, 0], ["Mg", "1a", 0, 0, 0.4973], ["Mg", "1b", "1/3", "2/3", 0.1856], ["Mg", "1b", "1/3", "2/3", 0.6814], ["Mg", "1c", "2/3", "1/3", 0.8667], ["Mn", "1c", "2/3", "1/3", 0.3681], ["Sb", "1a", 0, 0, 0.2998], ["Sb", "1a", 0, 0, 0.796], ["Sb", "1c", "2/3", "1/3", 0.0708], ["Sb", "1c", "2/3", "1/3", 0.5664]], "relaxed_in": "r²SCAN+rVV10", "starting_structure": "a calculated one from the Alexandria database"}, "values": {"electron_mass_mₑ": 0.41, "electron_masses_by_direction_mₑ": {"in the ab plane": 0.43, "along c": 0.36}, "electron_density_of_states_mass_mₑ": 0.83, "effective_density_of_conduction_states_at_300_K_per_cm3": 1.9e+19, "distance_to_the_next_conduction_band_of_its_spin_eV": 0.13, "hole_mass_mₑ": 0.51, "hole_masses_by_direction_mₑ": {"in the ab plane": 1.7, "along c": 0.21}, "hole_density_of_states_mass_mₑ": 1.0, "effective_density_of_valence_states_at_300_K_per_cm3": 2.7e+19, "distance_to_the_next_valence_band_of_its_spin_eV": 0.05}, "ground_state": {"method": "r²SCAN+rVV10", "program": "dft", "energy_above_hull_meV_per_atom": 27, "magnetic_order": "antiferromagnetic"}, "notes_on_the_results": {"notes": ["The magnetic cell is twice as large as the crystal's primitive cell. That folds the bands, so the next band can be the same one, brought from another wavevector.", "The remaining notes are on the crystal's structure and ground state.", "In its magnetic order, a distortion shifts atoms by up to 0.02 Å, which is averaged out in the structure that is given."]}, "run_times": {"this_property": ["r²SCAN+rVV10 single point with band energies, 7 runs (20 atoms, 80 k-points, spin-polarised): from 20 s (bands at 1 k-point) to 4.1 min (bands at 320 k-points) on 16 vCPUs (AMD EPYC), summing to 15 min.", "BoltzTraP2, band interpolation and Boltzmann transport (20 atoms, 16 bands, 761 irreducible k-points): 27 s on 4 vCPUs (AMD EPYC).", "Together these used 4.1 vCPU-hours."]}}